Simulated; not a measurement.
{"defect": "C in place of O", "place": "1.3 Å from the electrode's outer plane at interface 1", "stack": "amorphous Al₂O₃ between Ru(0001) electrodes", "series": ["C in place of O, in a stack of amorphous Al₂O₃ between Ru(0001) electrodes, by its depth", "Impurities in place of O at interface 1, in a stack of amorphous Al₂O₃ between Ru(0001) electrodes, by the element", "C in place of O at the interface, for amorphous Al₂O₃ between electrodes, by the electrode"], "model": "The clean cell has 215 atoms and an area of 95 Å², with sides of 9.8 and 9.8 Å. It repeats the electrode and the oxide with no vacuum, so it's a shorted capacitor with two interfaces, whose outer planes of metal are 18.9 Å apart. The electrode is 5 atomic planes of hcp Ru(0001). It has r²SCAN's lattice. The oxide has its exact formula, with no further oxygen for the electrode. So thin a glass lies partly in layers along the electrodes. The learned potential PET-MAD melted the oxide and cooled it over 19 ps to its bulk's density, with springs that kept the electrode whole and the layers from mixing. r²SCAN took the lowest of 3 such stacks, tried 14 local disturbances on it (none of the last round lowered it by over 0.06 eV), and relaxed its atoms and period. It is one model, and a real interface has many structures. A barrier comes from a straight line through the oxide's inner potentials, extended towards the metal, though in a glass they can bend. ", "method": "Plane-wave PAW DFT, with waves that fade out about a cutoff of 510 eV and end at 561, a shifted 2×2×1 k-mesh and 0.2 eV of Gaussian smearing, extrapolated to none. The meta-GGA r²SCAN relaxed all the atoms. The screened hybrid HSE06, the meta-GGA LAK and the GGA PBEsol are single points on its structures. Each functional's last run had a search for lower electronic states, and a free spin unless a note says otherwise. A hybrid gives the oxide the widest gap of these, and is the least suited to the metal. The learned potential PET-MAD relaxed 11 starts at this site. r²SCAN relaxed 3 of the resulting forms. Before r²SCAN's lowest form was chosen, another learned potential relaxed 64 distortions of the best so far, and r²SCAN relaxed 1 of the new forms that it gave. The lattice is the clean stack's. Every formation energy includes r²SCAN's step to a 4×4×1 mesh, which is −0.07 eV. The oxide's band edges are its bulk's in the same functional, lined up by the potential at its inner atoms. A glass's lie in the tails of its bands. The cell is neutral, so any charge on the defect comes from the electrodes, whose Fermi level sets it. Every value is for this cell's 10.5 × 10¹³ defects per cm², with no correction to a lone defect. Inside the oxide that density favours smaller charges, lowers a positive defect's levels and raises a negative one's. No value has vibrations or temperature.", "known_errors": "Against 10 measured barriers for electrons, in stacks with stoichiometric interfaces, HSE06 was 1.34 eV off on average (42% of their size), mostly too low. That failed our check, as it did no better between like cases than predicting no change. Against 8 measured barriers for electrons, in stacks with oxidised interfaces, HSE06 was 0.80 eV off on average (25% of their size), mostly too low. That failed our check, as it did no better between like cases than predicting no change. A defect's shift of the barrier had the measured sign in 9 of 9 cases in HSE06, as a median over sites, though 7 of those medians were under 0.1 eV. No formation energy or size of a shift was checked. Where this model's barriers differ from a real gate's, a defect inside the oxide can take another charge there, and its energy differs by about its charge times that. In r²SCAN, doubling the cell's area (at one k-point) lowered the formation energies of charged defects inside the oxide by 0.07 to 0.21 eV in HfO₂ (four cases, averaging 3.5% of their mean size) and by 0.4 to 0.5 eV in SiO₂ (three, 23%). It moved two in amorphous Al₂O₃ by −0.1 and +0.7 eV, the second of which had rebuilt the small cell's glass, and two at an interface by up to 0.06 eV. A harder search, from other random starts, agreed within 0.02 eV in 22 of 23 sampled cases, and lowered one O vacancy in a glass by 1.4 eV (23%). Both used only PET-MAD. Further starts from another learned potential lowered 5 of 50 cases by over 0.1 eV, by a median of 0.4 eV (19%) and up to 4.8, and the method says whether this case had those. No search annealed, so a lower form can still be missed, above all in a glass.", "notes": ["With a free spin HSE06 makes a false magnet of this electrode (0.30 μB on its average atom), so its values here have no spin.", "In LAK the spins of far atoms differ from the clean stack's, which adds noise to that energy."], "conventions": "A formation energy exchanges atoms with graphite and O₂ molecules. A solid element has its r²SCAN structure and no spin. Edges and peaks count from the Fermi level, and the near atoms' places from the defect, with z rising through the oxide from interface 1 to 2. The barrier runs from the Fermi level to the oxide's conduction edge. The bands' shift fades towards a far electrode because the two are shorted. The barrier's shift follows that of the bands back to the nearer interface, and a positive one raises the electrode's effective work function. A peak is one in the density of Kohn–Sham states on the oxide's atoms near the defect, between −5 and +2.8 eV, and isn't a charge transition level. An orbital of both spins that lay wholly on those atoms would count as two states.", "the_site_in_the_clean_stack_in_r²SCAN": [{"atom": "O103", "bonds_angstrom": ["Al 1.74", "Al 1.79", "Ru 2.11"], "bader_charge": -1.57}], "agreement_of_the_functionals": {"formation_energy": "the same sign in all, with a spread of 0.55 eV, or 15% of its mean size", "shift_of_the_barrier": "the same sign in all, with a spread of 0.00 eV, or 0% of its mean size"}, "relaxed_structure": {"r²SCAN": {"bonds_angstrom": {"C216": {"Ru72": 1.97, "Ru61": 2.09, "Al209": 2.15}}, "new_bonds_between_host_atoms_angstrom": {"Ru64–O201": 2.45}, "broken_bonds_angstrom": {"Al115–O173": 2.89}, "largest_move_of_a_host_atom_angstrom": {"within 5 Å": 0.72, "beyond": 0.28}, "near_atoms_angstrom": {"C216": [0.0, 0.0, 0.0], "Ru72": [0.99, 1.14, -1.26], "Ru73": [0.24, -1.56, -1.21], "Ru61": [-1.7, 0.43, -1.15], "Al209": [-0.1, -0.34, 2.12], "Al137": [1.68, 1.77, 1.03], "O149": [-1.17, -1.83, 1.84], "O173": [1.25, 0.88, 2.5], "O135": [-1.6, 0.49, 2.59], "O132": [-3.02, -0.73, 0.22], "Ru69": [2.85, -0.89, -1.3], "O201": [-1.78, 2.79, 0.45], "Ru59": [-0.22, 0.01, -3.4], "Al160": [-2.7, -0.79], "Ru75": [-0.97, 3.07, -1.35], "Al153": [-0.53, -3.29, 1.11], "Ru62": [-2.5, -2.18, -1.27]}}}, "other_minima_without_the_electronic_search": {"r²SCAN": [{"eV_higher": 0.3, "bonded_to": "three Ru and two Al"}, {"eV_higher": 0.35, "bonded_to": "three Ru"}, {"eV_higher": 0.7, "bonded_to": "three Ru and one Al"}]}, "electrons": {"HSE06": {"peaks_that_it_adds_in_that_gap": "none found", "bader_electrons_gained_by_the_electrode": 0.43, "bader_charges": {"C216": -1.07, "Ru72": -0.4, "Ru73": 0.06, "Ru61": 0.33, "Al209": 2.54}, "their_changes_from_the_clean_stack": {"Ru72": -0.55, "Ru73": 0.11, "Ru61": 0.13, "Al209": -0.04}, "shift_of_the_oxide's_bands_eV_by_distance_from_that_interface": {"4 Å": 0.0, "7 Å": -0.06, "10 Å": -0.08, "12 Å": 0.01, "15 Å": 0.02}}, "LAK": {"peaks_that_it_adds_in_that_gap": "none found", "bader_electrons_gained_by_the_electrode": 0.37, "bader_charges": {"C216": -1.17, "Ru72": -0.4, "Ru73": 0.1, "Ru61": 0.34, "Al209": 2.56}, "their_changes_from_the_clean_stack": {"Ru72": -0.56, "Ru73": 0.15, "Ru61": 0.15, "Al209": -0.03}, "spin_on_the_near_atoms_muB": 0.0, "shift_of_the_oxide's_bands_eV_by_distance_from_that_interface": {"4 Å": 0.01, "7 Å": -0.06, "10 Å": -0.08, "12 Å": 0.01, "15 Å": 0.02}}, "r²SCAN": {"those_edges_as_the_layer_of_defects_shifts_them_eV": {"valence": -2.32}, "peaks_that_it_adds_in_that_gap": "none found", "bader_electrons_gained_by_the_electrode": 0.4, "bader_charges": {"C216": -1.11, "Ru72": -0.4, "Ru73": 0.08, "Ru61": 0.34, "Al209": 2.56}, "their_changes_from_the_clean_stack": {"Ru72": -0.55, "Ru73": 0.12, "Ru61": 0.14, "Al209": -0.03}, "spin_on_the_near_atoms_muB": 0.0, "shift_of_the_oxide's_bands_eV_by_distance_from_that_interface": {"4 Å": 0.0, "7 Å": -0.06, "10 Å": -0.08, "12 Å": 0.01, "15 Å": 0.01}}, "PBEsol": {"those_edges_as_the_layer_of_defects_shifts_them_eV": {"valence": -2.0, "conduction": 1.62}, "peaks_that_it_adds_in_that_gap": "none found", "bader_electrons_gained_by_the_electrode": 0.37, "bader_charges": {"C216": -1.05, "Ru72": -0.37, "Ru73": 0.06, "Ru61": 0.33, "Al209": 2.49}, "their_changes_from_the_clean_stack": {"Ru72": -0.52, "Ru73": 0.11, "Ru61": 0.13, "Al209": -0.04}, "spin_on_the_near_atoms_muB": 0.0, "shift_of_the_oxide's_bands_eV_by_distance_from_that_interface": {"4 Å": -0.01, "7 Å": -0.06, "10 Å": -0.08, "12 Å": 0.0, "15 Å": 0.01}}}, "run_times": ["search of the defect's forms with the learned potential PET-MAD (215 atoms): 187 s on 16 vCPUs (AMD EPYC).", "relaxation with r²SCAN, 6 runs (215 atoms): 51 to 412 s each on 16 vCPUs (AMD EPYC, Intel Xeon, Intel Xeon 6975P-C).", "single point with r²SCAN, 4 runs (215 atoms): 232 to 971 s each on 16 vCPUs (AMD EPYC, Intel Xeon).", "relaxations with a learned potential, and not DFT (215 atoms): 10 s on one shared H100.", "single point with HSE06 (215 atoms): 897 s on one H200.", "single point with HSE06 (215 atoms): 46 s on one H100.", "single point with HSE06 (215 atoms): 1,561 s on 32 vCPUs (Intel Xeon).", "single point with LAK, 2 runs (215 atoms): 1,353 to 3,922 s each on 16 vCPUs (AMD EPYC, AMD EPYC 9755).", "single point with PBEsol, 2 runs (215 atoms): 260 to 600 s each on 16 vCPUs (AMD EPYC, Intel Xeon)."]}